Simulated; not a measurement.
{"formula": "K3EuGe3O8(OH)2", "space_group": "Pnma", "property": "orbital make-up of the electronic states", "method": {"name": "r²SCAN, with Löwdin's projections of the states", "program": "our DFT code", "known_error": "In our tests on 61 crystals, our DFT code and VASP agreed within 0.05 eV on a centre and 1 point on a share nine times in ten, but another choice of orbitals often changes a share by 10 to 60% of itself, and typically moves a centre by 0.1 eV, or by 0.3 for an early metal's d and 0.7 for a metal's p."}, "notes": ["Our DFT code projects the states on free atoms' orbitals, made orthogonal by Löwdin's method, and our own script averages over energy, so counts and shares are approximate.", "A shell's centre is the mean energy of the middle 80% of its filled states, over all its element's atoms, and its marks are the means around their 10% and 90% points. Its count includes its share of the bonds, so a formally empty shell has one too.", "What a shell has below the lowest energy that is counted, as in the 2s bands of N, O and F, is left out, so its count can be short.", "Energies are from the valence-band top, and states are counted down to −12 eV, or −17 for K 3p and Ge 4s. A shell may have gaps between its marks, so its centre is a mean and needn't be a level. Weight in a distant band can pull a mark far out, and the centre too.", "The shares of the highest filled and the lowest empty state are means over any states that are degenerate with them. Those within 0.3 eV can differ, since a flatter band nearby can outweigh that state.", "The rest of the states lies in shells that aren't named, such as most elements' outer s, or in no orbital, as between the atoms. Most metals' empty p shells aren't projected on, so their neighbours' counts and shares take in part of that weight.", "The d shell of Eu is wide enough to take in part of the neighbours' states, so its weight in the filled states can be too high.", "These states are calculated without spin–orbit coupling, which would split Eu 4f.", "The remaining notes are on the crystal's structure and ground state.", "r²SCAN puts Eu's filled 4f levels too high, which narrows the gap of a compound of divalent Eu or closes it, and its volume can be 5% too small. It also binds trivalent Eu too weakly, by about 0.6 eV for each Eu atom beyond its usual error, in our test against measurement.", "Beside the open 4f shell of trivalent Ce, Eu or Yb, the gap in r²SCAN usually opens at the 4f levels, and was 4 to 8 times too narrow in our tests on five oxides.", "r²SCAN can choose the wrong magnetic order, or give one to a crystal that really has none."], "caution": "The crystal's structure or ground state is in some doubt; see the notes after the results.", "structure": {"cell": {"a": 13.729, "b": 13.684, "c": 6.09}, "sites": [["K", "4c", 0.1287, 0.25, 0.0744], ["K", "8d", 0.1321, 0.0187, 0.4129], ["Eu", "4c", 0.4567, 0.25, 0.9176], ["Ge", "4c", 0.2453, 0.25, 0.5806], ["Ge", "8d", 0.0989, 0.5974, 0.9112], ["O", "4c", 0.1206, 0.25, 0.5697], ["O", "4c", 0.2953, 0.25, 0.839], ["O", "8d", 0.0329, 0.6282, 0.1443], ["O", "8d", 0.0386, 0.6234, 0.6699], ["O", "8d", 0.1318, 0.0296, 0.9161], ["O", "8d", 0.2184, 0.6475, 0.9178], ["H", "8d", 0.0719, 0.0687, 0.8844]], "relaxed_in": "r²SCAN", "starting_structure": "a measured one from the Crystallography Open Database"}, "values": {"filled_shells": {"K 3p": {"electrons_per_atom": 6.0, "centre_eV": -12.19, "lower_mark_eV": -12.4, "upper_mark_eV": -12.1}, "Eu 5d": {"electrons_per_atom": 1.2, "centre_eV": -2.68, "lower_mark_eV": -5.0, "upper_mark_eV": -1.5}, "Eu 4f": {"electrons_per_atom": 6.2, "centre_eV": -0.75, "lower_mark_eV": -1.7, "upper_mark_eV": -0.1}, "Ge 4s": {"electrons_per_atom": 0.6, "centre_eV": -7.34, "lower_mark_eV": -9.2, "upper_mark_eV": -5.4}, "Ge 4p": {"electrons_per_atom": 1.0, "centre_eV": -4.19, "lower_mark_eV": -6.3, "upper_mark_eV": -2.5}, "O 2p": {"electrons_per_atom": 5.0, "centre_eV": -2.56, "lower_mark_eV": -5.9, "upper_mark_eV": -1.1}, "H 1s": {"electrons_per_atom": 0.3, "centre_eV": -6.42, "lower_mark_eV": -8.2, "upper_mark_eV": -4.7}}, "shares_within_0.3_eV_of_the_valence_band_top_percent": {"Eu 4f": 79, "O 2p": 18, "the rest": 2}, "shares_within_0.3_eV_of_the_conduction_band_bottom_percent": {"Eu 4f": 87, "O 2p": 10, "the rest": 2}, "shares_of_the_highest_filled_state_percent": {"Eu 4f": 73, "O 2p": 24, "the rest": 2}, "shares_of_the_lowest_empty_state_percent": {"Eu 4f": 92, "O 2p": 5, "Ge 4p": 1, "the rest": 2}, "other_spins_edge_below_the_valence_band_top_eV": 0.87, "other_spins_edge_above_the_conduction_band_bottom_eV": 2.9, "top_and_bottom_have_opposite_spins": false}, "ground_state": {"method": "r²SCAN", "program": "our DFT code", "energy_above_hull_meV_per_atom": 0, "magnetic_order": "ferromagnetic", "kind_of_order_is_decided_in_this_method": false}, "notes_on_the_results": {"notes": ["The highest energy at which K 3p holds most of the states is −12.05 eV, and the next band begins 3.45 eV above that.", "The remaining notes are on the crystal's structure and ground state.", "Its Eu has a moment of about 6 μB, which marks it as trivalent, or nearly so. The real trivalent ion has no moment in its ground state, since its orbital moment, which is left out here, cancels its spin. r²SCAN also puts its one empty majority-spin 4f level at or just above the Fermi level, which closes any real gap or makes it far too narrow.", "The magnetic order is undecided, since the lowest states are too close to rank with confidence."]}, "run_times": {"this_property": ["Our DFT code, r²SCAN single point with density of states (76 atoms, 45 k-points, 144-point k-mesh for the density of states, spin-polarised): 21 min on 16 vCPUs (Intel Xeon)."]}}